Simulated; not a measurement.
{"formula": "Mn3N", "space_group": "P6_322", "property": "magnetic moments under pressure", "method": {"name": "r²SCAN, from cells of slightly less and more volume with the shape and atoms relaxed, at 0 K", "program": "dft", "known_error": "In our tests of r²SCAN on three strongly magnetic metals, the net moment's fall with pressure was within 12% of the measured one in two of them, but three times too small in YFe₂, and in 29 crystals whose d ln m/d ln V was 1 or more, another meta-GGA found no magnetic order in half, and typically differed by a factor of two in the rest."}, "notes": ["r²SCAN can give V, Cr or Mn moments that are too large, or that the real metal lacks, and may then make it far too soft. In one test, on ten metals in which a third or more of the atoms were of those elements and had at least 1 μB, three bulk moduli were 24 to 43% below the measured ones, and the rest within 18%.", "The remaining notes are on the crystal's structure and ground state.", "r²SCAN can give a metal moments that are too large, or that the real one lacks, and can choose the wrong order.", "r²SCAN's large moments on Mn made several metals' volumes over 5% too large in our tests."], "caution": "The crystal's structure or ground state is in some doubt; see the notes after the results.", "values": {"log_moment_slope_with_log_volume": 0.91, "hydrostatic_bulk_modulus_GPa": 91.6}, "structure": {"cell": {"a": 4.899, "c": 4.545}, "sites": [["Mn", "6g", 0.3326, 0, 0], ["N", "2c", "1/3", "2/3", 0.25]], "relaxed_in": "r²SCAN", "starting_structure": "a calculated one, made by putting other elements into a structure from the Materials Project or the Crystallography Open Database and relaxing it with the learned potential PET-OMat"}, "ground_state": {"method": "r²SCAN", "program": "dft", "energy_above_hull_meV_per_atom": 45, "magnetic_order": "antiferromagnetic"}, "notes_on_the_results": {"notes": ["With 2% less and more volume (steps of 0.02 in ln V), and the shape and atoms relaxed, in the same magnetic order, the pressure changes by +1.93 and −1.73 GPa, which is a bulk modulus of 91.6 GPa. Each 1% of volume changes a by 0.34% and c by 0.33%.", "The integral of the spin density's size, which is 2.77 μB per atom, changes by −1.85% when squeezed and by +1.81% when stretched, so d ln m/d ln V is 0.91.", "The remaining notes are on the crystal's structure and ground state.", "In its magnetic order, a distortion strains the crystal by up to 1.3% and shifts atoms by up to 0.05 Å, which is averaged out in the structure that is given."]}, "run_times": {"this_property": ["r²SCAN relaxation in a fixed cell, 6 runs (16 atoms, 448 k-points, spin-polarised): from 25 s (1 step) to 76 s (4 steps) on 16 vCPUs (AMD EPYC), summing to 5.5 min."]}}